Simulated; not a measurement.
{"formula": "Cs2PaPu2Se6", "space_group": "C2/m", "property": "effective masses", "method": {"name": "r²SCAN+rVV10 without spin–orbit coupling or phonons, as the bare bands' conductivity masses, averaged over each edge's carriers at 300 K", "program": "The DFT code and BoltzTraP2 26.3.1"}, "notes": ["A carrier's mass is the harmonic mean over directions.", "The distance to the next band is the least at one k-point, among the states within 0.1 eV of the edge.", "The moments are held in their order, which a real crystal may have lost at 300 K. Another order, even of nearly the same energy, can halve or double a heavy mass.", "Values are capped at 50 mₑ. A heavier mass is only rough, and the interpolation's noise can make it far too light.", "In reality an actinide's 5f bands are much changed by spin–orbit coupling and by correlation, which are left out, so the figures for any edge that is made of them are only a rough guide.", "The remaining notes are on the crystal's structure and ground state.", "Few compounds of Pa have been made, so a missing competing phase is likelier than usual.", "A partly filled 5f shell has several states in r²SCAN, and a calculation can end in one that is up to 0.1 eV per atom above the lowest, with another gap and another ranking of the magnetic orders.", "The ground state's moments on protactinium and plutonium are the spins alone, without the orbital moments that spin–orbit coupling brings. The real moments on protactinium and plutonium, and their order, may be quite different, or they may vanish.", "r²SCAN puts the filled 5f levels of protactinium and plutonium too high and the empty ones too low, so the real gap may be much wider than r²SCAN's.", "r²SCAN+rVV10 can choose the wrong magnetic order, or give one to a crystal that really has none."], "caution": "Some of these results are doubtful; see the notes after them.", "structure": {"cell": {"a": 7.412, "b": 12.733, "c": 8.799, "beta": 106.48}, "sites": [["Cs", "4g", 0, 0.1688, 0], ["Pa", "2c", 0, 0, 0.5], ["Pu", "4h", 0, 0.3337, 0.5], ["Se", "4i", 0.2632, 0, 0.3154], ["Se", "8j", 0.2259, 0.1634, 0.6851]], "relaxed_in": "r²SCAN+rVV10", "starting_structure": "a calculated one from the Alexandria database"}, "values": {"electron_mass_mₑ": 23, "electron_masses_by_direction_mₑ": {"along a": 13, "along b": 19, "normal to the ab plane": "over 50"}, "electron_density_of_states_mass_mₑ": 11, "effective_density_of_conduction_states_at_300_K_per_cm3": 9.1e+20, "distance_to_the_next_conduction_band_of_its_spin_eV": 0.0, "hole_mass_mₑ": "over 50", "hole_masses_by_direction_mₑ": {"along a": 20, "along b": "over 50", "normal to the ab plane": "over 50"}, "hole_density_of_states_mass_mₑ": 14, "effective_density_of_valence_states_at_300_K_per_cm3": 1.3e+21, "distance_to_the_next_valence_band_of_its_spin_eV": 0.66}, "ground_state": {"method": "r²SCAN+rVV10", "program": "dft", "energy_above_hull_meV_per_atom": 10, "magnetic_order": "antiferromagnetic"}, "notes_on_the_results": {"notes": ["Electrons: 13.4 mₑ along a, 18.6 along b and 610 normal to the ab plane, with a harmonic mean of 23.1. Their density-of-states mass, with all bands and valleys, is 11.0 mₑ. At the edge's own wavevector, the next band of its spin lies 0.13 eV higher. Among the states within 0.1 eV of the edge, that vertical distance falls to zero.", "Holes: 20.4 mₑ along a, 1100 along b and 28000 normal to the ab plane, with a harmonic mean of 60. Their density-of-states mass, with all bands and valleys, is 13.6 mₑ. At the edge's own wavevector, the next band of its spin lies 0.69 eV lower. Among the states within 0.1 eV of the edge, that vertical distance falls to about 0.66 eV.", "The gap of these bands, 0.20 eV, is well under HSE06's, 2.22, so their edges may be other states than the real ones, or have other shapes.", "The magnetic cell is twice as large as the crystal's primitive cell. That folds the bands, so the next band can be the same one, brought from another wavevector.", "The remaining notes are on the crystal's structure and ground state.", "The ground state's band edges weren't searched for again with spin–orbit coupling, so its gap with that may be too wide."], "on_the_method": {"known_error": "We have no test on magnets or on bands as narrow as its electrons' and holes', whose masses depend strongly on the functional, and whose real carriers often hop as small polarons."}}, "run_times": {"this_property": ["r²SCAN+rVV10 single point with band energies, 4 runs (22 atoms, 54 k-points, spin-polarised): from 4.2 min (bands at 24 k-points) to 15 min (bands at 320 k-points) on 16 vCPUs (Intel Xeon), summing to 40 min.", "BoltzTraP2, band interpolation and Boltzmann transport (22 atoms, 10 bands, 110 irreducible k-points): 3 s on 4 vCPUs (AMD EPYC).", "Together these used 11 vCPU-hours."]}}